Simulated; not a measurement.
{"formula": "Cu2AlBSe4", "space_group": "I-4", "property": "point defect", "of": {"defect": "Cu vacancy", "site": ["Cu", "2c", 0, 0.5, 0.25]}, "method": {"name": "DD-RSH-CAM supercell at one k-point, with the atoms held where r²SCAN left them after a search in PBEsol, and corrected for its size", "program": "VASP 6.6.1, with our DFT code for the band gap and the permittivities, and pydefect 0.10.1 for the correction"}, "notes": ["Charges from +1 to −1 were calculated, in a supercell of 48 atoms whose images lie 10.0 Å apart. There, at one mean-value k-point, away from Γ, VASP relaxed seven defect structures with PBEsol, and then, with r²SCAN, the best at each charge that the defect held. A relaxation stops, often at its first step in the second functional, once it is predicted to gain under 4 meV more in the first or 8 meV in the second, and that gain is counted. One that runs out of steps may have up to 50 meV left. The size correction (after Kumagai and Oba) uses a static permittivity of 9.5. Of two sites it is on the one that is lowest at a charge of −1, by 0.04 eV in PBEsol. Its other charges were started only there, and on another site its levels may differ.", "A shallow level's depth isn't the hybrid's own, since the model takes its mass and permittivity from the study in r²SCAN.", "The remaining notes are on the crystal's structure and ground state.", "r²SCAN puts Cu's and Ag's filled d levels too high, so such a compound's gap is typically 0.6 to 1.1 eV too narrow, and can close."], "caution": "Some of these results are doubtful; see the notes after them.", "values": {"host_band_gap_eV": 3.09, "stable_charges": [0, -1], "transition_levels": [{"charges": "0/-1", "above_valence_band_eV": 0.1, "below_conduction_band_eV": 2.99, "kind": "shallow acceptor"}]}, "structure": {"cell": {"a": 5.424, "c": 10.442}, "sites": [["Cu", "2a", 0, 0, 0], ["Cu", "2c", 0, 0.5, 0.25], ["Al", "2b", 0, 0, 0.5], ["B", "2d", 0, 0.5, 0.75], ["Se", "8g", 0.222, 0.2754, 0.8645]], "relaxed_in": "r²SCAN", "starting_structure": "a calculated one from the Open Quantum Materials Database"}, "ground_state": {"method": "r²SCAN", "program": "our DFT code", "energy_above_hull_meV_per_atom": 35, "magnetic_order": "none"}, "notes_on_the_results": {"notes": ["VASP then ran DD-RSH-CAM on two of the defect's structures and on the perfect cell, with the atoms held. Those are the states that were stable in r²SCAN or might become so, and the hybrid hasn't tested any other charge. The valence-band top is the perfect cell's highest level, moved by r²SCAN's step from its k-point to the true top, and the gap of 3.1 eV is DD-RSH-CAM's by our DFT code. DD-RSH-CAM's share of exact exchange falls from 100% at short range to 13% at long range, which is the inverse of the crystal's electronic permittivity, and is half way between at 0.4 Å. In our tests DD-RSH-CAM gives Cu₂O its measured gap, but makes those of CuCl, CuBr and CuI 0.5 to 0.8 eV too wide.", "As the Fermi level rises through the gap, the defect's charge goes from 0 to −1. (0/−1) is shallow: no deeper state of its hole was found, and a hydrogen-like model with a calculated band mass of 0.65 free-electron masses binds it by roughly 0.099 eV. No positive state was found to be stable in the gap.", "Counting from the valence-band top, the study from r²SCAN's energies, in HSE06's gap of 2.6 eV, has (0/−1) shallow, about 0.099 eV from the valence-band top by a hydrogen-like model.", "At a charge of −1, its 4 nearest Se (at first 2.44 Å away) move about 0.05 Å inwards.", "In DD-RSH-CAM some of the charge is in a band at a charge of 0, so that state is left out.", "These further numbers aren't settled. A state at a charge of 0 isn't counted, since some of the charge is in a band. If it is counted, then by DD-RSH-CAM's own states, at 0 and −1, (0/−1) lies 0.21 eV above the valence-band top. The energy of so spread a hole depends on the cell. At its one k-point, the perfect crystal's highest filled level lies 0.24 eV below the valence-band top, and the hole gains up to 0.24 eV by exchange with itself."], "on_the_method": {"known_error": "This sort of defect wasn't checked systematically, but donors' levels deeper than 0.1 eV were 0.4 eV from measured ones on average, and anion vacancies' 0.2 eV."}}, "run_times": {"this_property": ["Our DFT code, r²SCAN DFPT permittivity and Born charges with their ground state (8 atoms, 5×5×5 k-mesh, further k-points of its own for the field's response): 18 s on 16 vCPUs (AMD EPYC).", "Our DFT code, RPA@r²SCAN dielectric matrix at one q-point with its ground state (8 atoms, 4 k-points, 641 empty bands, 150 eV screening cutoff): 10 s on 16 vCPUs (AMD EPYC).", "Our DFT code, DD-RSH-CAM single point (8 atoms, 75 k-points): 41 s on 16 vCPUs (AMD EPYC).", "Our DFT code, DD-RSH-CAM's screened stand-in single point with band energies (8 atoms, 75 k-points, bands at 3 k-points): 64 s on 16 vCPUs (AMD EPYC).", "Our DFT code, r²SCAN single point (8 atoms, 75 k-points): 7 s on 4 vCPUs (AMD EPYC).", "Our DFT code, HSE06 single point with band energies (8 atoms, 75 k-points, bands at 3 k-points): 53 s on 16 vCPUs (AMD EPYC).", "Our DFT code, r²SCAN single point with band energies (8 atoms, 128 k-points, bands at 4 k-points): 8 s on 4 vCPUs (AMD EPYC).", "Our DFT code, r²SCAN DFPT Γ-point phonons, permittivity and Born charges with their ground state (8 atoms, 5×5×5 k-mesh, further k-points of its own for the field's response): 35 s on 16 vCPUs (AMD EPYC).", "pydefect, finite-size charge corrections, 7 runs: 2 to 3 s each on 4 vCPUs (AMD EPYC), summing to 15 s.", "Its runs, timed or not, include those on the perfect crystal, and the semilocal search for the defect's structures."]}}